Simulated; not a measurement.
{"reaction": "AsCl2(NMe2) → AsCl2 + NMe2", "what": "Loss of NMe2 from dichloro(dimethylamino)arsine as a radical, in the gas", "ligands": {"NMe2": "dimethylamido"}, "about": "Each species is calculated as one uncharged molecule in vacuum, in its lowest form found, whatever its form in a real solid, liquid or vapour. Molecules are chosen to fill series, and some have never been made.", "series": ["Loss of NMe2 from MCl2(NMe2) as a radical, in the gas", "Loss of X from AsCl2X as a radical, in the gas", "Loss of NMe2 from As(NMe2)Z2 as a radical, in the gas"], "method": {"program": "The DFT code, in Gaussian basis sets, with all electrons and scalar relativity (X2C).", "structures": "Shapes, conformers and spins were searched with the learned potential OrbMol-v2. The lowest few of each spin were then relaxed in PBE0-D3(BJ), which also gave the harmonic vibrations. That used x2c-TZVPPall on C and H, and the energies' basis on other atoms.", "energies": "Single points on those structures, each with a search for lower electronic states, in x2c-TZVPPall (quadruple zeta from K on) with added diffuse functions, and with no counterpoise correction. Open shells are unrestricted, and so is a singlet where that lowers it. Each species has the spin that is lowest in ωB97M-V, which is the main method. ωB97M(2) is a double hybrid.", "CCSD(T)": "On restricted Hartree–Fock orbitals, in x2c-TZVPPall, plus MP2's change on going to x2c-QZVPPall with added diffuse functions. Hf to Hg instead have cc-pwCVTZ-PP and cc-pwCVQZ-PP, with core potentials. The valence is correlated, with any shells just under it, and the rest is frozen. It isn't extrapolated to a complete basis.", "thermal_terms": "An ideal gas at 1 bar, of rigid rotors with PBE0-D3(BJ)'s unscaled harmonic vibrations. The entropy of modes under about 100 cm⁻¹ is damped by Grimme's formula. Only one conformer counts, so entropies and free energies of floppy molecules are rough. All the methods share these terms, and the spin–orbit shift.", "charges_and_bond_orders": "Intrinsic charges and spin populations come from the DFT code's own form of intrinsic atomic orbitals, and bond orders are Wiberg–Mayer indices in similar orbitals.", "spin_orbit_coupling": "Only degenerate radicals' first-order lowering is counted, from their PBE0 orbitals, or for a free atom from the DFT code's built-in PBE atom."}, "check_against_measurements": "This reaction counts as unchecked, as the check had too few cases like it. On 36 measured main-group bond enthalpies (nearly all to H, halogens or alkyls, and none of them to Ga or In), ωB97M-V is off by a mean of 10 kJ/mol (3.1%), and passes the marks that were set beforehand.", "check_of_the_search": "Of 139 random reactions that were searched again, with 2.5 times the effort and other random starts, 0 of 263 species and 2 of 32 saddles came out over 4 kJ/mol lower. The largest fall in a barrier was 41 kJ/mol (13%). The reaction enthalpies moved by a mean of 0.1 kJ/mol (0.04%). That leaves out 1 whose repeat hadn't ended.", "products_less_reactants": {"enthalpy_at_298_K_kJ_per_mol": {"ωB97M-V": 248.2, "PBE0-D3(BJ)": 240.8, "r²SCAN-D4": 228.9, "ωB97M(2)": 262.4, "CCSD(T)": 256.2}, "agreement": "The 5 values agree on its sign. They span 33 kJ/mol, or 13% of ωB97M-V's.", "its_parts_kJ_per_mol": {"ωB97M-V electronic energy": 260.8, "spin–orbit shift": 0.0, "PBE0-D3(BJ) zero-point energy": -14.9, "heating to 298 K": 2.3}, "PBE0-D3(BJ)_entropy_at_298_K_J_per_mol_K": 183, "ωB97M-V_Gibbs_energy_at_1_bar_kJ_per_mol": {"298 K": 194, "500 K": 156, "700 K": 120}, "D3(BJ)_dispersion's_part_of_PBE0's_value_kJ_per_mol": 15.2}, "the_broken_bond_in_PBE0-D3(BJ)": {"ligand": "NMe2", "distances_Å": {"As–N": 1.806}, "bond_order": 0.99, "relaxed_force_constant_N_per_m": 320, "ligand's_intrinsic_charge_e": -0.2, "ligand's_Bader_charge_e": -0.4, "electronic_energy_to_part_the_unrelaxed_fragments_kJ_per_mol": 260, "their_relaxation_afterwards_kJ_per_mol": {"the rest": -4, "the ligand": -3}}, "ceilings_on_the_rate": {"method": "A rough ceiling, as no path was searched: the equilibrium constant, times the rate at which the two products would rejoin if every collision of hard spheres 5 Å across did so, and at most kT/h. A barrier to rejoining, a change of spin or the need to line up makes the real rate lower, perhaps by powers of ten. It's the forward rate alone, in the high-pressure limit, so a small molecule at a reactor's pressure can be far slower, and a surface far faster. The rates aren't checked against measurements, and an error of 10 kJ/mol changes one 8-fold at 300 °C. The methods share their entropies, whose error can be tenfold too, and isn't in the spread.", "200 °C": {"log10_of_the_rate_per_s": {"ωB97M-V": -8.0, "PBE0-D3(BJ)": -7.1, "r²SCAN-D4": -5.8, "ωB97M(2)": -9.5, "CCSD(T)": -8.8}, "spread_across_methods_in_powers_of_ten": 3.7, "in_ωB97M-V": {"set_by": "the products' parting", "ΔH_kJ_per_mol": 247, "log10_of_the_prefactor_of_exp(−ΔH/RT)_per_s": 19.3}}, "300 °C": {"log10_of_the_rate_per_s": {"ωB97M-V": -3.2, "PBE0-D3(BJ)": -2.6, "r²SCAN-D4": -1.5, "ωB97M(2)": -4.5, "CCSD(T)": -4.0}, "spread_across_methods_in_powers_of_ten": 3.1, "in_ωB97M-V": {"set_by": "the products' parting", "ΔH_kJ_per_mol": 246, "log10_of_the_prefactor_of_exp(−ΔH/RT)_per_s": 19.1}}, "400 °C": {"log10_of_the_rate_per_s": {"ωB97M-V": 0.1, "PBE0-D3(BJ)": 0.7, "r²SCAN-D4": 1.6, "ωB97M(2)": -1.0, "CCSD(T)": -0.5}, "spread_across_methods_in_powers_of_ten": 2.6, "in_ωB97M-V": {"set_by": "the products' parting", "ΔH_kJ_per_mol": 244, "log10_of_the_prefactor_of_exp(−ΔH/RT)_per_s": 19.0}}}, "species": [{"species": "AsCl2(NMe2)", "name": "dichloro(dimethylamino)arsine", "formula": "C2H6AsCl2N", "spin": "singlet", "starts_relaxed": {"by the learned potential": 24, "by DFT, until clearly higher": 1}, "in_PBE0-D3(BJ)": {"bonds_to_the_centre": [{"ligand": "Cl", "count": 1, "distances_Å": {"As–Cl": 2.225}, "bond_order": 0.8, "relaxed_force_constant_N_per_m": 173, "ligand's_intrinsic_charge_e": -0.36}, {"ligand": "Cl", "count": 1, "distances_Å": {"As–Cl": 2.178}, "bond_order": 0.89, "relaxed_force_constant_N_per_m": 216, "ligand's_intrinsic_charge_e": -0.29}, {"ligand": "NMe2", "count": 1, "distances_Å": {"As–N": 1.806}, "bond_order": 0.99, "relaxed_force_constant_N_per_m": 320, "ligand's_intrinsic_charge_e": -0.2}], "angles_degrees": {"Cl–As–Cl": [97], "Cl–As–N": [99, 102]}, "centre's_charge_e": {"intrinsic": 0.85, "Bader": 1.42}, "dipole_moment_D": 3.07, "highest_filled_level_eV": -7.31, "orbital_gap_eV": 6.01, "zero_point_energy_kJ_per_mol": 223.6, "entropy_at_298_K_J_per_mol_K": 396, "strongest_harmonic_infrared_bands_[cm⁻¹,km/mol]": [[356, 63], [409, 51], [976, 93], [3002, 46], [3012, 47]], "atoms_Å": "As 0.000 0.000 0.000; Cl 1.665 -1.469 -0.126; Cl -0.012 0.596 -2.095; C -1.674 -2.070 -1.036; N -1.455 -1.070 -0.015; C -1.838 -1.505 1.315; H -1.091 -2.980 -0.846; H -2.735 -2.335 -1.054; H -1.402 -1.678 -2.013; H -1.604 -0.732 2.052; H -2.917 -1.676 1.346; H -1.331 -2.431 1.614"}}, {"species": "AsCl2", "name": "arsenic dichloride", "formula": "AsCl2", "spin": "doublet", "⟨S²⟩_in_ωB97M-V": 0.753, "starts_relaxed": {"by the learned potential": 8, "by DFT, until clearly higher": 3}, "in_PBE0-D3(BJ)": {"bonds_to_the_centre": [{"ligand": "Cl", "count": 2, "distances_Å": {"As–Cl": 2.158}, "bond_order": 1.02, "relaxed_force_constant_N_per_m": 240, "ligand's_intrinsic_charge_e": -0.25}], "angles_degrees": {"Cl–As–Cl": [101]}, "centre's_charge_e": {"intrinsic": 0.51, "Bader": 0.94}, "centre's_intrinsic_spin_population": 0.87, "dipole_moment_D": 1.55, "highest_filled_level_eV": -6.62, "orbital_gap_eV": 3.27, "zero_point_energy_kJ_per_mol": 5.9, "entropy_at_298_K_J_per_mol_K": 300, "strongest_harmonic_infrared_bands_[cm⁻¹,km/mol]": [[161, 1], [402, 94], [425, 27]], "atoms_Å": "As 0.000 0.000 0.000; Cl -0.636 -0.340 2.035; Cl 1.791 -1.202 -0.069"}}, {"species": "NMe2", "name": "dimethylaminyl radical", "formula": "C2H6N", "smiles": "C[N]C", "spin": "doublet", "⟨S²⟩_in_ωB97M-V": 0.754}], "run_times": ["search over shapes, conformers and spins, with the learned potential OrbMol-v2, 3 runs (3 to 12 atoms): 11 to 40 s each on 4 vCPUs (AMD EPYC).", "PBE0-D3(BJ) relaxations and vibrations, in the DFT code, 3 runs (3 to 12 atoms): 16 to 190 s each on 4 vCPUs (AMD EPYC).", "single points in four functionals, with PBE0's charges and bond orders, in the DFT code, 3 runs (3 to 12 atoms): 31 to 116 s each on 4 vCPUs (AMD EPYC).", "CCSD(T) in a triple-zeta basis, and MP2 in a quadruple-zeta one, in the DFT code (12 atoms): 90 s on 16 vCPUs (AMD EPYC).", "CCSD(T) in a triple-zeta basis, and MP2 in a quadruple-zeta one, in the DFT code (3 atoms): 23 s on 4 vCPUs (AMD EPYC).", "CCSD(T) in a triple-zeta basis, and MP2 in a quadruple-zeta one, in the DFT code (9 atoms): 28 s on 8 vCPUs (AMD EPYC).", "PBE0-D3(BJ) single points of the two unrelaxed fragments, in the DFT code (3 atoms): 9 s on 4 vCPUs (AMD EPYC)."]}